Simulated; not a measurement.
{"formula": "RbTl2NpF8", "space_group": "I-4m2", "property": "relaxed structure and formation energy", "method": {"name": "r²SCAN", "program": "dft", "known_error": "On compounds of Pa to Cm in our tests, with or without rVV10, it missed over 50 measured formation enthalpies by 0.07 to 0.08 eV per atom and 147 volumes by 2.2% on average."}, "notes": ["A learned potential took the relaxation's first steps, and DFT finished it. No distortion of lower symmetry was looked for, except any that an order of spins or orbitals brings, so the crystal may be unstable against one.", "The values with spin–orbit coupling rest on a further run, with no atom moved and the spins started along c. All the others leave it out. With Pa to Cm we haven't tested the coupling's effect on the formation energy against measurement, and it can differ much between functionals and between programs.", "The hull is built from a list of measured and predicted phases of these elements, in the same method. Most of those were relaxed by a learned potential and then loosely by DFT, which in a few left the potential's cell as it was.", "In our tests the cohesive energies of Th to Cm missed by up to 1 eV per atom.", "Without spin–orbit coupling, which lowers free atoms of Tl, Pb, Bi and Po, the cohesive energy is too high.", "A label such as Tl1 counts that element's sites, in the structure's order.", "The formation energy is relative to bcc Rb, hcp Tl, α-Np and F₂ molecules.", "Our list of phases has no other structure of this formula, so none was compared.", "A partly filled 5f shell has several states in r²SCAN, and a calculation can end in one that is up to 0.1 eV per atom above the lowest, with another gap and another ranking of the magnetic orders.", "The moments on neptunium are the spins alone, without the orbital moment, which opposes the spin and is usually as large or larger. The real moments on neptunium, and their order, may be quite different, or they may vanish.", "Neptunium has no stable isotope, so this crystal is radioactive.", "r²SCAN can choose the wrong magnetic order, or give one to a crystal that really has none."], "caution": "Some of these results are doubtful; see the notes after them.", "values": {"formation_energy_eV_per_atom": -2.998, "energy_above_hull_meV_per_atom": 40, "cohesive_energy_eV_per_atom": 4.36, "band_gap_eV": 0.64, "gap_is_direct": false, "least_direct_gap_eV": 0.68, "density_g_per_cm3": 6.45, "volume_Å3_per_atom": 18.95, "magnetic_order": "ferromagnetic", "kind_of_order_is_decided_in_this_method": false, "net_moment_μB_per_formula_unit": 2.0, "formation_energy_with_spin_orbit_eV_per_atom": -2.978, "band_gap_with_spin_orbit_eV": 0.62, "dimensions_of_bonding": 3, "is_polar": false, "nearest_neighbours_Å": {"Np–F": 2.19, "Rb–F": 2.82, "Tl–F": 2.82}, "neighbours": {"Rb": "8 F at 2.82 Å [distorted RbF₈ cube]", "Tl1": "8 F at 2.82 Å [distorted TlF₈ cube]", "Tl2": "8 F at 2.83 Å [distorted TlF₈ cube]", "Np": "8 F at 2.19 Å [NpF₈ cube]", "F": "1 Np at 2.19 Å, 2 Tl at 2.82 and 2.83 Å and 1 Rb at 2.82 Å"}, "lowest_mixture_of_other_formulas": [{"formula": "Rb2NpF6", "space_group": "Cmcm", "share_of_atoms": 0.375, "formation_energy_eV_per_atom": -3.629, "structure_is_by_analogy": true}, {"formula": "Tl3F5", "space_group": "Pnma", "share_of_atoms": 0.333, "formation_energy_eV_per_atom": -2.007, "structure_is_from": "Alexandria"}, {"formula": "TlNpF5", "space_group": "P2_1/c", "share_of_atoms": 0.292, "formation_energy_eV_per_atom": -3.457, "structure_is_by_analogy": true}], "energy_above_that_mixture_meV_per_atom": 40}, "structure": {"cell": {"a": 6.112, "c": 12.174}, "sites": [["Rb", "2a", 0, 0, 0], ["Tl", "2b", 0, 0, 0.5], ["Tl", "2c", 0, 0.5, 0.25], ["Np", "2d", 0, 0.5, 0.75], ["F", "16j", 0.2066, 0.2926, 0.6455]], "relaxed_in": "r²SCAN", "before_relaxation": {"source": "a calculated one from the Alexandria database", "space_group": "I-4m2", "cell": {"a": 6.214, "c": 12.29}, "sites": [["Rb", "2a", 0, 0, 0], ["Tl", "2b", 0, 0, 0.5], ["Tl", "2c", 0, 0.5, 0.25], ["Np", "2d", 0, 0.5, 0.75], ["F", "16j", 0.2053, 0.294, 0.6459]]}}, "notes_on_the_results": {"notes": ["Through its 8 F, each Tl shares edges with 4 Tl and 4 Np. Through its 8 F, Np shares edges with 8 Tl. That count leaves out Rb.", "The magnetic order is undecided, since the lowest states are too close to rank with confidence.", "A distortion to a lower symmetry strains the crystal by up to 0.2%, which is averaged out in the structure that is given.", "The band gap is indirect, from a point near k = (0.39, 0, 0) to the zone-boundary point k = (0, 0, 1). Both edges of the gap belong to the majority spin. The least direct gap within one spin lies at a point near k = (0.37, 0, 0). r²SCAN puts the filled 5f levels of neptunium too high and the empty ones too low, so the real gap may be much wider than r²SCAN's, as it was by 1.5 to 2 eV in our tests of three dioxides. Here k is in the reciprocal axes of the conventional cell.", "Spin–orbit coupling changes the gap by at most a third, and on average narrows the direct gaps by under a third of the least one, so the bands are taken not to be inverted by it."]}, "run_times": {"relaxation_and_ground_state": ["The learned potential PET-OMat, first guess at the structure, which DFT may not use (12 atoms): 11 s on 4 vCPUs (AMD EPYC).", "r²SCAN single point, 10 runs: from 15 s (12 atoms, 75 k-points, light settings) to 3.1 min (24 atoms, 24 k-points, spin-polarised, light settings) on 4 vCPUs (Intel Xeon), summing to 9.3 min.", "r²SCAN single point, 14 runs (spin-polarised): from 19 s (12 atoms, 36 k-points) to 3.5 min (24 atoms, 64 k-points, light settings) on 16 vCPUs, summing to 14 min.", "r²SCAN relaxation, 6 runs (spin-polarised): from 57 s (12 atoms, 392 k-points, 2 steps) to 4.7 min (24 atoms, 48 k-points, 9 steps) on 16 vCPUs (Intel Xeon), summing to 21 min.", "r²SCAN single point with band energies, 2 runs (12 atoms, 200 k-points, spin-polarised): 37 s (bands at 116 k-points) and 46 s (bands at 17 k-points) on 16 vCPUs.", "r²SCAN single point with band energies (12 atoms, 48 k-points, bands at 15 k-points, spin-polarised): 82 s on 4 vCPUs (Intel Xeon).", "r²SCAN+SOC single point with band energies, 2 runs (12 atoms, 48 k-points): 76 s (bands at 15 k-points) and 5.6 min (with a search for the band edges over many further k-points) on 16 vCPUs (Intel Xeon).", "Together these used 12 vCPU-hours."]}}